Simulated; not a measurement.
{"formula": "Ca3Ag2Ga2", "space_group": "Pbcm", "property": "electric field gradients and quadrupole couplings", "method": {"name": "r²SCAN", "program": "dft", "known_error": "In our tests on 74 crystals, 83 quadrupole couplings of various elements lay typically 10% from the measured ones, and within 25% four times in five, though small ones can be far off."}, "caution": "Some of these results are doubtful; see the notes after them.", "values": {"sites": null}, "structure": {"cell": {"a": 5.812, "b": 8.306, "c": 14.007}, "sites": [["Ca", "4d", 0.1517, 0.2524, 0.25], ["Ca", "8e", 0.3675, 0.6109, 0.1041], ["Ag", "8e", 0.1207, 0.5378, 0.5903], ["Ga", "4c", 0.1611, 0.25, 0], ["Ga", "4d", 0.3469, 0.9029, 0.25]], "relaxed_in": "r²SCAN", "starting_structure": "a calculated one from the Alexandria database"}, "ground_state": {"method": "r²SCAN", "program": "dft", "energy_above_hull_meV_per_atom": 23, "magnetic_order": "none"}, "notes_on_the_results": {"notes": ["The gradients are for atoms at rest. Vzz is the tensor's principal value of largest size, in 10²¹ V/m², and η its asymmetry. C_Q is the size of eQVzz/h, for ⁶⁹Ga, which has spin 3/2 and Q = +171 mb (Stone, IAEA, INDC(NDS)-0833, 2021). A site's number counts its element's sites in the structure's order. None is given as a value, since a gradient at Ga didn't settle.", "At Ga1, Vzz = −2.16 along b and η = 0.94, so ⁶⁹Ga has C_Q = 8.91 MHz and its NQR line at 5.06 MHz.", "The gradient at Ga2 didn't settle, since its Vzz of about +0.28 changes by 0.08 on a coarser mesh of k-points.", "By Löwdin's projections, Ga1's p orbital along the axis of Vzz holds 0.99 electrons, and the two across it 0.98 each on average. These counts move charge from anions to cations, so they compare only between sites with like neighbours, and to about 0.03 electron. In our tests an imbalance of under 0.2 electron followed the gradient poorly.", "Vzz at other sites: Ca1 −1.52, Ca2 +1.46, Ag +14.5.", "At another element's site that isn't called unsure, a coarser mesh of k-points may change the gradient by up to a quarter, or by 0.04 × 10²¹ V/m² where it is small."]}, "run_times": {"this_property": ["r²SCAN single point with electric field gradients, 2 runs (28 atoms): 42 s (105 k-points) and 56 s (150 k-points) on 16 vCPUs (Intel Xeon).", "r²SCAN single point (28 atoms, 140 k-points): 94 s on 16 vCPUs (Intel Xeon).", "Together these used 51 vCPU-minutes."]}}